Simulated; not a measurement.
{"formula": "Mg3NiPd12", "space_group": "P4/mmm", "property": "orbital make-up of the electronic states", "method": {"name": "r²SCAN, with Löwdin's projections of the states", "program": "our DFT code", "known_error": "In our tests on 61 crystals, our DFT code and VASP agreed within 0.05 eV on a centre and 1 point on a share nine times in ten, but another choice of orbitals often changes a share by 10 to 60% of itself, and typically moves a centre by 0.1 eV, or by 0.3 for an early metal's d and 0.7 for a metal's p."}, "notes": ["Our DFT code projects the states on free atoms' orbitals, made orthogonal by Löwdin's method, and our own script averages over energy, so counts and shares are approximate.", "A shell's centre is the mean energy of the middle 80% of its filled states, over all its element's atoms, and its marks are the means around their 10% and 90% points. Its count includes its share of the bonds, so a formally empty shell has one too.", "Energies are from the Fermi level, and states are counted down to −12 eV. A shell may have gaps between its marks, so its centre is a mean and needn't be a level. Weight in a distant band can pull a mark far out, and the centre too.", "Densities of states are of both spins, and are converged to about 5%, except beside narrow peaks and in dips. Those at the Fermi level are averaged over about 0.1 eV, so beside a steep edge they take in its tail.", "The rest of the states lies in shells that aren't named, such as most elements' outer s, or in no orbital, as between the atoms. Most metals' empty p shells aren't projected on, so their neighbours' counts and shares take in part of that weight.", "The remaining notes are on the crystal's structure and ground state.", "r²SCAN can give a metal moments that are too large, or that the real one lacks, and can choose the wrong order."], "caution": "The crystal's structure or ground state is in some doubt; see the notes after the results.", "structure": {"cell": {"a": 3.897, "c": 15.682}, "sites": [["Mg", "1a", 0, 0, 0], ["Mg", "2g", 0, 0, 0.2536], ["Ni", "1b", 0, 0, 0.5], ["Pd", "1c", 0.5, 0.5, 0], ["Pd", "1d", 0.5, 0.5, 0.5], ["Pd", "2h", 0.5, 0.5, 0.2544], ["Pd", "4i", 0, 0.5, 0.1272], ["Pd", "4i", 0, 0.5, 0.3815]], "relaxed_in": "r²SCAN", "starting_structure": "a calculated one from the Alexandria database"}, "values": {"filled_shells": {"Ni 3d": {"electrons_per_atom": 8.7, "centre_eV": -1.93, "lower_mark_eV": -3.9, "upper_mark_eV": -0.5}, "Pd 4d": {"electrons_per_atom": 9.4, "centre_eV": -2.64, "lower_mark_eV": -4.5, "upper_mark_eV": -0.8}}, "states_at_the_fermi_level_per_eV_per_atom": 0.99, "mean_states_per_eV_per_atom_in_ranges_from_the_fermi_level": {"−1.5 to 0 eV": 1.43, "−0.3 to 0 eV": 1.1, "0 to 0.3 eV": 0.82, "0 to 1.5 eV": 0.37}, "shares_at_the_fermi_level_percent": {"Pd 4d": 77, "Ni 3d": 10, "the rest": 13}, "states_at_the_fermi_level_per_eV_per_atom_of_its_element": {"Ni 3d": 1.61, "Pd 4d": 1.02}}, "ground_state": {"method": "r²SCAN", "program": "our DFT code", "energy_above_hull_meV_per_atom": 27, "magnetic_order": "ferromagnetic", "kind_of_order_is_decided_in_this_method": false}, "notes_on_the_results": {"notes": ["Within 1.5 eV of the Fermi level the density of states, per eV and atom and averaged over about 0.1 eV, is highest (2.41) at the lower end of that range. Within 1.5 eV of the Fermi level it is lowest (0.16) at the upper end of that range.", "The remaining notes are on the crystal's structure and ground state.", "The magnetic order is undecided, since the lowest states are too close to rank with confidence."]}, "run_times": {"this_property": ["Our DFT code, r²SCAN single point with density of states (16 atoms, 243 k-points, 1,445-point k-mesh for the density of states, spin-polarised): 92 s on 16 vCPUs (Intel Xeon)."]}}